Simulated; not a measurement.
{"formula": "Rb2Pd3S4", "space_group": "Fddd", "property": "dielectric response", "method": {"name": "r²SCAN perturbation theory, at 0 K", "program": "dft", "known_error": "In our tests against measurements, in r²SCAN, electronic permittivities over 5, in transition metals' compounds, were typically 16% too high (12 crystals), and static ones under 20 in those compounds were 13% off (10, mostly measured at room temperature)."}, "notes": ["In our tests on crystals that have gaps under 1.5 eV and no Pb or Bi, the electronic permittivity was up to 40% off.", "The indices and the reflectance, at normal incidence, hold well below the gap and above the vibrations, and the polarisability is by Clausius and Mossotti's relation. A single permittivity is a mean over directions, and the single index and the reflectance follow from the mean electronic permittivity. The principal indices are listed lowest first, and the birefringence is their spread.", "Tensors have x along a and y in the plane of a and b, and a Born tensor is that of the atom at its site's listed position, with a row for each direction of the field. An element's sites are numbered in the structure's order.", "The listed frequencies are harmonic, at Γ and transverse, with each degenerate set given once. Stability away from Γ wasn't calculated.", "The remaining notes are on the crystal's structure and ground state.", "The gap in r²SCAN is typically 20 to 30% too narrow, by our tests."], "caution": "Some of these results are doubtful; see the notes after them.", "structure": {"origin_choice": 2, "cell": {"a": 6.156, "b": 10.805, "c": 27.037}, "sites": [["Rb", "16g", 0.125, 0.125, 0.5459], ["Pd", "8a", 0.125, 0.125, 0.125], ["Pd", "16g", 0.125, 0.125, 0.3745], ["S", "32h", 0.1215, 0.2909, 0.0682]], "relaxed_in": "r²SCAN", "starting_structure": "a calculated one from the Materials Project"}, "values": {"static_permittivity": 9.53, "electronic_permittivity": 5.95, "ionic_permittivity": 3.58, "refractive_index": 2.44, "principal_refractive_indices": [2.083, 2.6, 2.6], "birefringence": 0.517, "reflectance_below_the_gap": 0.175, "electronic_polarisability_Å3_per_formula_unit": 33.4, "static_permittivity_tensor": [[10.3, 0, 0], [0, 10.5, 0], [0, 0, 7.76]], "electronic_permittivity_tensor": [[6.76, 0, 0], [0, 6.76, 0], [0, 0, 4.34]], "born_charges_e": [{"site": "Rb", "mean": 1.41, "tensor": [[1.47, -0.07, 0], [-0.07, 1.39, 0], [0, 0, 1.35]]}, {"site": "Pd1", "mean": 0.51, "tensor": [[-0.42, 0, 0], [0, 1.43, 0], [0, 0, 0.53]]}, {"site": "Pd2", "mean": 0.51, "tensor": [[0.95, -0.76, 0], [-0.75, 0.07, 0], [0, 0, 0.52]]}, {"site": "S", "mean": -1.09, "tensor": [[-1.11, 0.02, -0.08], [0.02, -1.09, 0.06], [-0.11, 0.02, -1.07]]}], "infrared_active_frequencies_cm-1": [52, 56, 63, 65, 68, 89, 129, 148, 148, 194, 238, 238, 252, 275, 282, 288, 293, 293, 312], "permittivity_that_each_adds": [0.0, 0.0, 1.11, 1.02, 1.04, 0.0, 0.0, 0.0, 0.0, 0.0, 0.0, 0.0, 0.0, 0.01, 0.01, 0.11, 0.14, 0.14, 0.0], "other_optical_frequencies_cm-1": [22, 23, 42, 53, 57, 68, 73, 74, 76, 80, 89, 128, 128, 129, 148, 148, 195, 238, 239, 252, 254, 255, 275, 275, 277, 282, 294, 295, 300, 316, 355, 356], "highest_polar_longitudinal_frequency_cm-1": 312}, "ground_state": {"method": "r²SCAN", "program": "dft", "energy_above_hull_meV_per_atom": 0, "magnetic_order": "none"}, "notes_on_the_results": {"notes": ["The k-mesh may be coarse for the vibrations. It wasn't refined further, since a small error in their forces would change the static permittivity by under 4%.", "Of the 3.58 that the ions add to the mean permittivity, 1.11 comes from the vibration at 63 cm⁻¹ (kinetic energy 72% Rb and 20% Pd), 1.04 from that at 68 cm⁻¹ (72% Rb and 20% Pd) and 1.02 from that at 65 cm⁻¹ (72% Rb and 20% Pd). The polar vibrations' mean frequency, weighted by what each adds and taken over inverse squares, is 69 cm⁻¹.", "The lowest optical vibration's kinetic energy is 52% Pd, 28% Rb and 20% S, and the highest one's 100% S.", "The structure's symmetry forbids piezoelectricity."]}, "run_times": {"this_property": ["r²SCAN DFPT Γ-point phonons, permittivity and Born charges with their ground state (18 atoms, 36 k-points, further k-points of its own for the field's response): 2.6 min on 16 vCPUs (Intel Xeon)."]}}